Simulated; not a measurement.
{"material": "HfSi₂ on GaSb(001)", "family": "semiconductors under one contact", "design": {"semiconductor": "GaSb", "face": "(001)", "contact": "HfSi2"}, "name": "HfSi₂ on GaSb(001)", "semiconductor": "GaSb", "semiconductor_face": "(001)", "contact": "HfSi2", "contact_structure": "C49", "contact_space_group": "Cmcm", "spin": "none, so any magnetic order is left out", "terminating_element": null, "segregated_element": null, "method": "Periodic cells of alternating semiconductor and contact, each with two interfaces and its own orientation of the contact, which takes the strain. The learned potential PET-MAD chose each cell's endings and arrangement. Our DFT code then relaxed all but the semiconductor's middle in r²SCAN (PAW, 480 eV). A barrier joins r²SCAN's Fermi level to the bulk's HSE06 band edges through the electrostatic potential in that middle, with spin–orbit coupling in the valence edge. It and the interface energy are means of the cell's two interfaces. The interface energy is against the bulk semiconductor and the strained contact, whose strain energy is the learned potential's, at the chemical potentials given, which are in the middle of any range that is left free, and against the pure element for any added atoms. That with no reservoir has each cell at the potentials that favour it least, of those that the two crystals allow. A relaxation has settled once its forces are under 0.12 eV/Å and the next step promises under 0.03 eV, or once they are under 0.35 eV/Å and two steps have gained under 0.03 eV.", "check_against_measurements": {"summary": "The calculated electron barriers were compared with 84 published values, for cleanly laid metals and a few silicides on 16 semiconductors, and their difference between two semiconductors under one contact was 0.42 eV off (root mean square), or 0.38 eV without two partly finished cases. Diamond, SiC, GaN and ZnO were then set aside, as their barriers had been 0.6 to 1.2 eV off in separate checks of changing the contact, and on the other eleven it was 0.30 eV off, against 0.58 eV for predicting none, with barriers that were 0.16 eV too low on average, and nearly 0.4 eV on ZnS, ZnTe and CdTe. The difference between two contacts on one III–V crystal was worse than predicting none, and so was that between two nitrides or other such compounds on Si or Ge. On Ge, counting a later comparison, six of the seven contacts that were calculated under 0.35 eV measure 0.49 to 0.60. The ordered alloys, InAs, GaSb, AlSb, AlP, BP, BAs, BeTe, CdSe, the polar faces of CdS, compound contacts on any of these but Si and Ge, hole barriers, interface energies and the effect of changing the face are unchecked.", "properties": {"electron barrier": {"bar": "missed, with an error in a change of 0.42 eV, against a bar of 0.40 and 1.50 for predicting no change, once two partly finished cases are counted", "least_change_taken_as_resolved": "0.45 eV"}}, "failed": {"a barrier's change between two contacts on one III–V crystal": "an error in a change of 0.22 eV, against a bar of 0.40 and 0.17 for predicting no change", "a barrier's change between two nitrides or other such compounds on Si or Ge": "an error in a change of 0.36 eV, against a bar of 0.40 and 0.26 for predicting no change"}}, "notes": ["with one cell, the barrier is that of the arrangement found, and another search could give a different one", "every interface is clean and at 0 K; the search lets the outer 3 to 4 Å of each crystal mix, which for a reactive metal can take up most or all of the contact, as that may be only 11 Å thick", "the search is short and can miss the lowest arrangement, and the barriers have no image lowering or band bending", "the k-mesh is shifted to leave out the zone's centre, so states at a band's very edge aren't sampled; a negative barrier means that the Fermi level lies in the band, and its size is rough", "VASP supplied the band edges' small steps from the k-mesh to the true extrema, and the spin–orbit shift"], "caution": "Some of these results are doubtful; see the notes after them.", "electron_barrier_eV": 0.2, "hole_barrier_eV": 0.34, "hse06_band_gap_eV": 0.54, "interface_energy_J_per_m2": 0.74, "interface_energy_with_no_reservoir_J_per_m2": 1.38, "values_are": "means over the cells", "cells_without_a_result": 0, "barrier_standard_error_eV": 0.14, "barrier_standard_error_is": "from the 0.14 eV by which such a contact's cells usually scatter", "chemical_potentials_against_the_elements_eV": {"Ga": -0.23, "Sb": -0.23, "Hf": -0.84, "Si": -0.42}, "cells": [{"contact_face": "(010)", "contact_strains_percent": [6.5, 6.1], "area_angstrom2": 75.2, "formula": "Ga34Hf31Sb36Si49", "electron_barrier_eV": 0.2, "hole_barrier_eV": 0.34, "interface_energy_J_per_m2": 0.74, "rough_electron_barriers_at_the_semiconductors_upper_and_lower_faces_from_the_field_in_its_middle_eV": [0.11, 0.29], "k_mesh": [4, 4, 1], "largest_force_eV_per_angstrom": 0.091, "relaxation_settled": true, "thickest_mixed_layer_angstrom": 0.4, "contact_atoms": 80, "contact_atoms_over_3.6_angstrom_from_the_semiconductors": 63, "structure_from_the_learned_potential": {"lattice_angstrom": [[8.672, 0.0, 0.0], [0.0, 8.672, 0.0], [-3.345, -2.579, 45.98]], "species": ["Hf", "Hf", "Hf", "Hf", "Hf", "Si", "Si", "Si", "Si", "Si", "Si", "Si", "Si", "Si", "Hf", "Hf", "Hf", "Hf", "Hf", "Sb", "Ga", "Sb", "Sb", "Sb", "Ga", "Ga", "Ga", "Ga", "Sb", "Sb", "Sb", "Sb", "Ga", "Ga", "Ga", "Ga", "Sb", "Sb", "Sb", "Sb", "Ga", "Ga", "Ga", "Ga", "Sb", "Sb", "Sb", "Sb", "Ga", "Ga", "Ga", "Ga", "Sb", "Sb", "Sb", "Sb", "Ga", "Ga", "Ga", "Ga", "Sb", "Sb", "Sb", "Sb", "Ga", "Ga", "Ga", "Ga", "Sb", "Sb", "Sb", "Sb", "Ga", "Ga", "Ga", "Ga", "Sb", "Sb", "Sb", "Sb", "Ga", "Ga", "Ga", "Ga", "Sb", "Sb", "Sb", "Sb", "Hf", "Ga", "Hf", "Hf", "Hf", "Hf", "Hf", "Si", "Si", "Si", "Si", "Si", "Si", "Si", "Si", "Si", "Si", "Hf", "Hf", "Hf", "Hf", "Hf", "Si", "Si", "Si", "Si", "Si", "Si", "Si", "Si", "Si", "Si", "Hf", "Hf", "Hf", "Hf", "Hf", "Si", "Si", "Si", "Si", "Si", "Si", "Si", "Si", "Si", "Si", "Hf", "Hf", "Hf", "Hf", "Hf", "Si", "Si", "Si", "Si", "Si", "Si", "Si", "Si", "Si", "Si"], "cartesian_positions_angstrom": [[6.999, 1.14, -18.102], [0.112, 6.349, -18.098], [1.858, 2.915, -18.094], [5.294, 4.606, -18.068], [3.56, 8.111, -18.06], [0.988, 0.291, -17.449], [7.902, 3.777, -17.417], [4.425, 2.021, -17.282], [2.787, 5.558, -17.206], [6.031, 7.17, -17.208], [7.873, 8.103, -16.013], [1.015, 4.614, -15.866], [6.182, 2.953, -15.82], [2.671, 1.094, -15.784], [0.083, 2.015, -15.48], [7.106, 5.51, -15.341], [1.706, 7.214, -15.282], [3.605, 3.767, -15.274], [5.307, 0.296, -15.229], [4.388, 6.394, -13.763], [7.639, 0.071, -13.568], [4.397, 2.088, -13.027], [8.668, 6.305, -12.934], [0.026, 2.512, -12.734], [2.421, 6.403, -11.683], [6.245, 6.566, -11.648], [2.285, 2.073, -11.434], [6.431, 2.332, -11.372], [2.188, 8.538, -10.015], [6.444, 0.04, -10.013], [2.278, 4.308, -9.987], [6.457, 4.49, -9.91], [8.653, 8.624, -8.497], [0.042, 4.369, -8.495], [4.317, 8.661, -8.435], [4.347, 4.362, -8.357], [4.333, 6.528, -6.865], [4.333, 2.158, -6.895], [0.005, 6.498, -6.903], [0.004, 2.162, -6.96], [6.504, 2.168, -5.366], [6.504, 6.504, -5.366], [2.168, 2.168, -5.366], [2.168, 6.504, -5.366], [6.504, 4.336, -3.833], [6.504, 8.672, -3.833], [2.168, 4.336, -3.833], [2.168, 8.672, -3.833], [0.0, 0.0, -2.3], [0.0, 4.336, -2.3], [4.336, 0.0, -2.3], [4.336, 4.336, -2.3], [0.0, 2.168, -0.766], [0.0, 6.504, -0.766], [4.336, 2.168, -0.766], [4.336, 6.504, -0.766], [2.168, 6.504, 0.766], [2.168, 2.168, 0.766], [6.504, 6.504, 0.766], [6.504, 2.168, 0.766], [2.168, 8.672, 2.3], [2.168, 4.336, 2.3], [6.504, 8.672, 2.3], [6.504, 4.336, 2.3], [4.336, 4.336, 3.833], [4.336, 0.0, 3.833], [0.0, 4.336, 3.833], [0.0, 0.0, 3.833], [4.336, 6.504, 5.366], [4.336, 2.168, 5.366], [0.0, 6.504, 5.366], [0.0, 2.168, 5.366], [6.506, 2.147, 6.892], [6.504, 6.53, 6.936], [2.169, 2.151, 6.861], [2.167, 6.501, 6.904], [2.258, 0.025, 8.402], [2.04, 4.289, 8.419], [6.593, 0.04, 8.487], [6.458, 4.299, 8.453], [4.252, 4.301, 9.911], [4.393, 0.227, 9.963], [0.159, 0.087, 9.972], [8.556, 4.104, 10.071], [4.277, 6.662, 11.371], [0.172, 6.431, 11.398], [4.252, 2.294, 11.783], [8.67, 1.97, 11.793], [2.284, 4.473, 11.943], [6.486, 5.537, 12.364], [1.979, 2.072, 14.035], [7.245, 0.407, 14.132], [5.386, 3.742, 14.137], [3.657, 7.15, 14.148], [0.197, 5.554, 14.194], [1.11, 8.138, 14.546], [2.769, 4.624, 14.577], [4.583, 1.092, 14.584], [8.006, 2.968, 14.685], [6.265, 6.442, 14.757], [2.818, 0.305, 16.13], [4.518, 5.48, 16.162], [6.283, 2.034, 16.171], [8.039, 7.314, 16.171], [1.085, 3.782, 16.188], [3.677, 2.877, 16.853], [0.235, 1.208, 16.878], [1.944, 6.384, 16.879], [5.409, 8.123, 16.894], [7.129, 4.662, 16.903], [3.67, 7.244, 18.91], [7.152, 0.32, 18.905], [5.398, 3.77, 18.905], [1.948, 2.047, 18.909], [0.207, 5.517, 18.91], [6.278, 6.395, 18.941], [1.08, 8.126, 18.932], [8.011, 2.925, 18.944], [4.546, 1.182, 18.939], [2.817, 4.642, 18.926], [4.544, 5.507, 20.971], [8.021, 7.258, 20.97], [6.282, 2.045, 20.972], [2.814, 0.31, 20.975], [1.089, 3.783, 20.967], [5.417, 8.114, 21.645], [0.214, 1.184, 21.643], [7.151, 4.651, 21.64], [3.683, 2.909, 21.648], [1.948, 6.383, 21.641], [3.683, 7.247, 23.143], [7.152, 0.319, 23.14], [5.42, 3.783, 23.142], [1.949, 2.046, 23.145], [0.214, 5.52, 23.138], [4.547, 1.179, 23.807], [8.028, 2.922, 23.797], [6.29, 6.387, 23.808], [2.81, 4.645, 23.801], [1.08, 8.118, 23.799], [2.808, 0.316, 25.847], [6.292, 2.044, 25.837], [4.545, 5.507, 25.837], [1.08, 3.781, 25.861], [8.026, 7.245, 25.852], [5.425, 8.121, 25.87], [0.225, 1.193, 25.871], [7.167, 4.651, 25.873], [3.677, 2.918, 25.876], [1.941, 6.374, 25.869]]}, "structure_relaxed_in_r2scan": {"lattice_angstrom": [[8.672, 0.0, 0.0], [0.0, 8.672, 0.0], [-3.382, -2.581, 46.044]], "species": ["Hf", "Hf", "Hf", "Hf", "Hf", "Si", "Si", "Si", "Si", "Si", "Si", "Si", "Si", "Si", "Hf", "Hf", "Hf", "Hf", "Hf", "Sb", "Ga", "Sb", "Sb", "Sb", "Ga", "Ga", "Ga", "Ga", "Sb", "Sb", "Sb", "Sb", "Ga", "Ga", "Ga", "Ga", "Sb", "Sb", "Sb", "Sb", "Ga", "Ga", "Ga", "Ga", "Sb", "Sb", "Sb", "Sb", "Ga", "Ga", "Ga", "Ga", "Sb", "Sb", "Sb", "Sb", "Ga", "Ga", "Ga", "Ga", "Sb", "Sb", "Sb", "Sb", "Ga", "Ga", "Ga", "Ga", "Sb", "Sb", "Sb", "Sb", "Ga", "Ga", "Ga", "Ga", "Sb", "Sb", "Sb", "Sb", "Ga", "Ga", "Ga", "Ga", "Sb", "Sb", "Sb", "Sb", "Hf", "Ga", "Hf", "Hf", "Hf", "Hf", "Hf", "Si", "Si", "Si", "Si", "Si", "Si", "Si", "Si", "Si", "Si", "Hf", "Hf", "Hf", "Hf", "Hf", "Si", "Si", "Si", "Si", "Si", "Si", "Si", "Si", "Si", "Si", "Hf", "Hf", "Hf", "Hf", "Hf", "Si", "Si", "Si", "Si", "Si", "Si", "Si", "Si", "Si", "Si", "Hf", "Hf", "Hf", "Hf", "Hf", "Si", "Si", "Si", "Si", "Si", "Si", "Si", "Si", "Si", "Si"], "cartesian_positions_angstrom": [[7.048, 1.163, -18.107], [0.137, 6.354, -18.122], [1.896, 2.889, -18.113], [5.338, 4.605, -18.112], [3.567, 8.134, -18.111], [1.014, 0.276, -17.486], [7.951, 3.781, -17.441], [4.45, 2.012, -17.311], [2.859, 5.59, -17.188], [6.019, 7.149, -17.172], [7.888, 8.089, -16.036], [1.089, 4.598, -15.894], [6.207, 2.97, -15.873], [2.677, 1.064, -15.81], [0.125, 2.009, -15.505], [7.193, 5.479, -15.319], [1.703, 7.224, -15.248], [3.641, 3.75, -15.286], [5.303, 0.294, -15.242], [4.413, 6.372, -13.745], [7.618, 0.133, -13.619], [4.353, 2.061, -13.041], [8.618, 6.417, -12.879], [-0.024, 2.573, -12.76], [2.404, 6.434, -11.7], [6.202, 6.485, -11.578], [2.249, 2.11, -11.452], [6.387, 2.282, -11.387], [2.172, 8.562, -10.026], [6.427, 0.004, -10.008], [2.266, 4.336, -10.0], [6.441, 4.422, -9.879], [8.644, 8.612, -8.504], [0.041, 4.373, -8.491], [4.303, 8.666, -8.44], [4.321, 4.366, -8.343], [4.328, 6.536, -6.861], [4.325, 2.157, -6.888], [0.004, 6.497, -6.898], [0.005, 2.157, -6.963], [6.504, 2.168, -5.366], [6.504, 6.504, -5.366], [2.168, 2.168, -5.366], [2.168, 6.504, -5.366], [6.504, 4.336, -3.833], [6.504, 8.672, -3.833], [2.168, 4.336, -3.833], [2.168, 8.672, -3.833], [0.0, 0.0, -2.3], [0.0, 4.336, -2.3], [4.336, 0.0, -2.3], [4.336, 4.336, -2.3], [0.0, 2.168, -0.766], [0.0, 6.504, -0.766], [4.336, 2.168, -0.766], [4.336, 6.504, -0.766], [2.168, 6.504, 0.766], [2.168, 2.168, 0.766], [6.504, 6.504, 0.766], [6.504, 2.168, 0.766], [2.168, 8.672, 2.3], [2.168, 4.336, 2.3], [6.504, 8.672, 2.3], [6.504, 4.336, 2.3], [4.336, 4.336, 3.833], [4.336, 0.0, 3.833], [0.0, 4.336, 3.833], [0.0, 0.0, 3.833], [4.336, 6.504, 5.366], [4.336, 2.168, 5.366], [0.0, 6.504, 5.366], [0.0, 2.168, 5.366], [6.506, 2.135, 6.888], [6.502, 6.513, 6.939], [2.165, 2.159, 6.865], [2.169, 6.509, 6.904], [2.268, 0.032, 8.396], [2.021, 4.303, 8.407], [6.6, 0.025, 8.472], [6.441, 4.278, 8.458], [4.217, 4.298, 9.9], [4.413, 0.257, 9.961], [0.159, 0.104, 9.956], [8.527, 4.093, 10.076], [4.212, 6.667, 11.323], [0.101, 6.458, 11.393], [4.21, 2.288, 11.831], [8.621, 1.936, 11.831], [2.198, 4.462, 11.929], [6.442, 5.592, 12.376], [1.975, 2.105, 14.022], [7.238, 0.363, 14.158], [5.421, 3.742, 14.134], [3.678, 7.156, 14.104], [0.238, 5.553, 14.183], [1.153, 8.133, 14.492], [2.788, 4.638, 14.55], [4.582, 1.084, 14.575], [8.038, 2.972, 14.711], [6.279, 6.458, 14.778], [2.826, 0.316, 16.108], [4.514, 5.485, 16.15], [6.274, 2.032, 16.176], [8.084, 7.291, 16.175], [1.13, 3.804, 16.179], [3.671, 2.911, 16.868], [0.244, 1.184, 16.87], [1.977, 6.393, 16.88], [5.428, 8.124, 16.902], [7.149, 4.666, 16.896], [3.686, 7.262, 18.919], [7.166, 0.31, 18.916], [5.408, 3.778, 18.907], [1.954, 2.042, 18.911], [0.234, 5.506, 18.914], [6.279, 6.399, 18.932], [1.087, 8.126, 18.929], [8.025, 2.902, 18.932], [4.552, 1.19, 18.93], [2.828, 4.647, 18.945], [4.56, 5.524, 20.986], [8.027, 7.243, 20.978], [6.285, 2.047, 20.974], [2.822, 0.316, 20.985], [1.084, 3.778, 20.981], [5.425, 8.12, 21.635], [0.217, 1.177, 21.638], [7.157, 4.648, 21.638], [3.689, 2.917, 21.642], [1.956, 6.385, 21.639], [3.691, 7.259, 23.181], [7.157, 0.307, 23.173], [5.424, 3.783, 23.181], [1.952, 2.054, 23.182], [0.221, 5.517, 23.181], [4.56, 1.185, 23.844], [8.017, 2.905, 23.829], [6.285, 6.376, 23.839], [2.827, 4.664, 23.836], [1.093, 8.122, 23.831], [2.809, 0.329, 25.886], [6.286, 2.055, 25.89], [4.557, 5.509, 25.887], [1.079, 3.786, 25.903], [8.036, 7.247, 25.872], [5.431, 8.119, 25.89], [0.211, 1.183, 25.913], [7.16, 4.627, 25.897], [3.676, 2.928, 25.903], [1.954, 6.385, 25.914]]}}], "notes_on_the_results": {"notes": ["at electron barriers under 0.20 eV the Fermi level is inside r²SCAN's own conduction band, whose electrons may hold the barrier up", "the search could add or remove atoms at the chemical potentials given, as if from a reservoir, and the interface energy includes what that gained; had the two crystals been their only source, with pure elements left over, the same cells would give 1.38 J/m², or less if those elements reacted in turn", "the calculated gap is 0.2 to 0.4 eV narrower than the measured one"]}, "run_times": ["structure search with the learned potential PET-MAD, 2 runs (150 to 165 atoms): 810 to 966 s each on 16 vCPUs (AMD EPYC, Intel Xeon).", "r²SCAN relaxation in our DFT code (150 atoms): 299 s on 16 vCPUs (Intel Xeon).", "r²SCAN single point in our DFT code (150 atoms): 786 s on 60 vCPUs (Intel Xeon)."]}